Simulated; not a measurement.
{"material": "amorphous Ge₁₁As₆Se₇₄Te₉", "family": "selector and phase-change alloys", "design": {"base": "Se", "second": "Ge", "second_percent": 11, "third": "As", "third_percent": 6, "fourth": "Te", "fourth_percent": 9}, "nominal_atomic_percent": {"As": 6.0, "Ge": 11.0, "Se": 74.0, "Te": 9.0}, "method": "One cell of this glass, which learned potentials quenched from the melt and DFT then relaxed. One cell's values scatter about the glass's. The melts were cooled under a load, which was chosen to bring six trial glasses near their measured densities. So fast a quench leaves more disorder than a real glass has, and the composition may really crystallise or unmix. VASP then calculated the cells in r²SCAN+rVV10 at one k-point, without spin. A cell counts as relaxed if no force is over 0.15 eV/Å. A learned potential proposes how the ions follow a strain or a field, and directions in which it slides are pinned. That can leave one cell's modulus a fifth too high. The moduli are Voigt's averages, an upper bound. Neighbours are counted within 0.4 Å of the sum of their covalent radii but not across four-membered rings, and their means are over the atoms. The mean bond length averages each kind of bond's median. The formation energy is from the elements' crystals and molecules, whose runs had their own cutoff and k-meshes, with no correction. The electrons' responses are plain r²SCAN's. The spectrum is of independent electrons on a finer mesh, with the empty bands raised by HSE06's shift. Tauc's line is fitted where α is 100,000 to 400,000 per cm. The index is at 1550 nm, from that spectrum alone. The index leaves out the defects' absorption, below the Tauc gap or under 0.25 eV in r²SCAN. A nearly gapless cell's index can be a fifth from the others'.", "check_against_measurements": {"summary": "Against measurements on chalcogenide films and glasses, this method's mean error, and its root-mean-square error in a change, were: density 3% low and 4% (32 cases, and 1 with no value); Young's modulus 14% low and 20% (32 cases); index 7% high and 11% (18 cases); dielectric constant κ 4% high and 24% (8 cases, and 2 with no value); Tauc gap 22% low and 29% (27 cases). Over amorphous materials of all sorts, they were 1% high and 2% for 50 bond lengths, and 1% high and 13% for 53 coordination numbers. Between like materials the Tauc gap did no better than predicting no change. There were too few cases to judge dielectric constant κ. No formation energy or thermal conductivity was compared.", "properties": {"density": {"bar": "met", "least_change_taken_as_resolved": "10%"}, "Young's modulus": {"bar": "missed, with an error in a change of 20%, against a bar of 13% and 44% for predicting no change", "least_change_taken_as_resolved": "22%"}, "refractive index": {"bar": "missed, with an error in a change of 11%, against a bar of 3.5% and 22% for predicting no change", "least_change_taken_as_resolved": "13%"}, "mean bond length": {"bar": "missed, with an error in a change of 2.7% among films, against a bar of 2% and 22% for predicting no change", "least_change_taken_as_resolved": "4%"}, "mean coordination number": {"bar": "missed, with an error in a change of 13% (15% among films), against a bar of 10% and 69% for predicting no change", "least_change_taken_as_resolved": "17%"}}, "failed": {"Tauc gap, between like materials": "an error in a change of 29%, against a bar of 9% and 24% for predicting no change"}}, "atoms_in_the_cell": {"As": 6, "Ge": 11, "Se": 74, "Te": 9}, "density_g_per_cm3": 4.435, "youngs_modulus_gpa": 15.297, "mean_coordination": 2.28, "mean_bond_length_angstrom": 2.422, "formation_energy_ev_per_atom": -0.022, "static_dielectric_constant": 12.919, "refractive_index": 2.875, "tauc_gap_ev": 1.327, "bulk_modulus_gpa": 11.238, "shear_modulus_gpa": 6.008, "electronic_dielectric_constant": 8.11, "hse06_gap_between_levels_at_gamma_ev": 0.94, "failures": [], "structure_from_the_learned_potential": {"cubic_cell_side_angstrom": 14.641, "positions_angstrom": {"As": [[8.628, 0.063, 0.847], [14.397, 13.232, 1.343], [13.335, 9.779, 9.268], [0.23, 2.656, 9.07], [6.013, 13.608, 12.04], [2.303, 13.826, 5.196]], "Ge": [[7.281, 3.751, 5.405], [14.638, 12.632, 10.611], [3.599, 6.098, 9.058], [12.517, 6.136, 12.799], [12.605, 8.326, 0.309], [12.285, 5.233, 9.284], [4.908, 1.732, 5.202], [1.594, 10.636, 3.314], [1.818, 8.334, 7.93], [2.965, 12.747, 11.475], [14.47, 2.853, 5.918]], "Se": [[11.396, 5.886, 7.178], [2.492, 7.906, 10.171], [13.475, 4.034, 0.693], [6.671, 10.98, 3.224], [1.033, 14.46, 14.56], [11.185, 14.184, 2.857], [5.707, 4.925, 14.037], [2.215, 5.009, 2.643], [9.067, 3.189, 6.899], [14.235, 1.867, 3.844], [14.621, 5.069, 9.294], [12.82, 13.135, 12.127], [3.318, 12.273, 3.58], [4.79, 8.125, 1.079], [12.713, 0.258, 1.193], [1.178, 10.214, 1.041], [14.308, 7.607, 13.449], [1.408, 10.974, 11.589], [10.207, 10.221, 3.678], [11.68, 7.0, 10.758], [8.311, 1.07, 9.93], [13.015, 3.809, 13.02], [1.594, 14.376, 10.402], [4.0, 13.547, 13.434], [12.991, 2.057, 7.636], [10.163, 12.772, 9.661], [6.521, 2.335, 9.089], [4.104, 9.705, 13.156], [1.779, 2.502, 7.21], [9.954, 12.062, 5.052], [9.776, 3.158, 2.563], [3.609, 5.872, 13.474], [7.336, 6.089, 2.518], [11.585, 10.41, 14.342], [10.951, 6.684, 14.524], [13.295, 8.334, 2.61], [5.04, 10.467, 0.535], [2.833, 1.304, 4.115], [3.472, 4.002, 10.112], [14.549, 11.285, 4.836], [6.699, 2.208, 3.678], [4.96, 12.218, 10.301], [14.213, 5.217, 5.588], [6.023, 8.001, 6.968], [10.087, 10.527, 10.263], [9.271, 0.495, 5.848], [2.321, 8.397, 3.996], [6.47, 0.914, 0.16], [8.585, 10.563, 1.962], [8.325, 11.138, 6.608], [12.665, 4.774, 3.82], [7.701, 7.997, 13.03], [13.53, 11.724, 13.885], [5.526, 7.564, 3.173], [5.228, 14.237, 1.761], [4.756, 0.881, 8.763], [7.662, 11.986, 12.884], [11.294, 3.257, 10.13], [13.837, 12.027, 8.488], [7.027, 5.825, 12.345], [11.103, 9.515, 8.411], [5.959, 6.535, 8.796], [5.08, 3.815, 6.368], [2.857, 10.223, 6.903], [9.154, 5.525, 7.733], [8.16, 5.886, 4.679], [9.521, 4.323, 11.402], [2.577, 6.328, 6.912], [9.993, 2.09, 0.505], [14.597, 13.718, 4.486], [14.145, 8.456, 7.43], [9.313, 13.705, 13.396], [5.063, 9.991, 7.731], [5.358, 14.51, 6.68]], "Te": [[6.855, 13.542, 3.606], [2.232, 4.042, 12.49], [10.986, 1.593, 4.457], [8.022, 12.988, 8.259], [8.76, 2.069, 12.287], [1.329, 3.368, 0.925], [11.42, 7.006, 3.725], [6.181, 9.509, 11.648], [1.738, 7.467, 1.681]]}}, "structure_relaxed_by_dft": {"cubic_cell_side_angstrom": 14.558, "positions_angstrom": {"As": [[8.567, 0.359, 1.035], [0.093, 13.583, 0.984], [13.21, 9.768, 9.205], [0.24, 2.591, 9.086], [6.093, 13.6, 12.312], [2.189, 13.864, 5.241]], "Ge": [[7.267, 3.788, 5.277], [0.126, 12.547, 10.441], [3.544, 5.933, 9.023], [12.439, 6.277, 12.723], [12.651, 8.464, 0.359], [12.187, 5.138, 9.242], [4.862, 1.813, 5.079], [1.607, 10.684, 3.336], [1.765, 8.212, 7.915], [3.128, 12.638, 11.33], [14.378, 2.822, 5.926]], "Se": [[11.315, 5.7, 7.104], [2.484, 7.77, 10.142], [13.377, 4.179, 0.771], [6.381, 11.0, 3.109], [0.897, 0.452, 13.969], [11.178, 14.028, 2.6], [5.439, 4.859, 14.079], [2.405, 5.078, 2.632], [9.001, 2.956, 6.702], [14.069, 1.893, 3.82], [14.524, 5.005, 9.348], [12.833, 12.934, 11.949], [3.268, 12.354, 3.6], [4.79, 8.035, 1.042], [12.651, 0.312, 0.939], [1.272, 10.227, 1.05], [14.217, 7.823, 13.247], [1.522, 10.879, 11.417], [9.711, 9.649, 3.697], [11.531, 6.958, 10.642], [8.291, 1.019, 9.916], [12.906, 3.948, 13.031], [1.762, 14.258, 10.213], [3.941, 13.408, 13.426], [12.901, 2.042, 7.657], [9.723, 12.402, 10.061], [6.465, 2.285, 9.107], [4.097, 9.427, 12.917], [1.778, 2.425, 7.193], [10.225, 11.473, 5.027], [9.867, 3.244, 2.61], [3.426, 5.872, 13.339], [7.486, 6.317, 2.544], [11.794, 10.725, 0.121], [10.904, 6.924, 14.444], [13.443, 8.243, 2.626], [4.837, 10.37, 0.407], [2.72, 1.405, 4.11], [3.328, 3.846, 10.094], [14.406, 11.265, 4.773], [6.587, 2.359, 3.481], [5.213, 12.139, 10.374], [14.243, 5.187, 5.528], [5.954, 7.897, 7.0], [9.79, 10.09, 10.139], [9.068, 0.274, 5.544], [2.391, 8.484, 4.07], [6.405, 1.003, 0.044], [8.352, 10.47, 1.94], [8.347, 10.994, 6.541], [12.642, 4.688, 3.827], [7.612, 7.548, 12.766], [13.742, 11.671, 13.748], [5.525, 7.561, 3.204], [5.07, 14.469, 1.749], [4.768, 0.801, 8.597], [7.526, 12.071, 13.581], [11.19, 3.194, 10.14], [13.828, 11.967, 8.34], [6.798, 5.373, 12.252], [11.026, 9.584, 8.212], [5.908, 6.391, 8.818], [5.079, 3.839, 6.302], [2.793, 10.112, 6.872], [9.078, 5.259, 7.661], [8.159, 5.999, 4.77], [9.48, 4.334, 11.436], [2.572, 6.245, 6.859], [9.953, 2.284, 0.475], [14.445, 13.721, 4.432], [13.998, 8.304, 7.465], [9.342, 13.535, 13.728], [4.995, 9.899, 7.735], [5.412, 14.471, 6.48]], "Te": [[6.732, 13.538, 3.461], [2.036, 3.984, 12.469], [10.915, 1.406, 4.368], [7.986, 12.838, 8.143], [8.603, 2.075, 12.229], [1.305, 3.438, 0.957], [11.505, 6.962, 3.699], [6.236, 9.27, 11.517], [1.896, 7.512, 1.708]]}}, "run_times": ["melt and quench on a learned NEP in LAMMPS, and an anneal on PET-MAD-S 1.6, 6 runs (100 atoms): 685 to 764 s each on 4 vCPUs (Intel Xeon).", "r²SCAN+rVV10 relaxation in VASP, 6 runs (100 atoms): 620 to 1,971 s each on 16 vCPUs (AMD EPYC).", "r²SCAN response to a field in VASP, 3 runs (100 atoms): 2,363 to 2,807 s each on 16 vCPUs (AMD EPYC).", "r²SCAN+rVV10 force constants in VASP, 3 runs (100 atoms): 487 to 849 s each on 16 vCPUs (AMD EPYC, Intel Xeon).", "r²SCAN+rVV10 elastic constants in VASP, 6 runs (100 atoms): 823 to 1,274 s each on 16 vCPUs (AMD EPYC, Intel Xeon).", "HSE06 levels in VASP, 4 runs (100 atoms): 158 to 230 s each on 16 vCPUs (AMD EPYC, Intel Xeon).", "r²SCAN optical spectrum in VASP, 4 runs (100 atoms): 502 to 868 s each on 16 vCPUs (AMD EPYC, Intel Xeon).", "r²SCAN response to a field in VASP, with no result: 112 s on 16 vCPUs (Intel Xeon)."]}